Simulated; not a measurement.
{"formula": "Na3AsS3", "space_group": "P2_13", "property": "infrared spectrum", "method": {"name": "r²SCAN, from the harmonic vibrations at Γ and the Born charges", "program": "dft", "known_error": "In our tests of r²SCAN on 200 measured infrared and Raman lines of 41 crystals, half of the frequencies were within 1.6% and nine in ten within 7%, soft ones worst, but no intensity was compared with a measurement."}, "notes": ["By symmetry, the optical modes are 7A + 7E, seen in Raman spectra alone; and 20T, seen in both Raman and infrared spectra.", "Only a few kinds of bond are examined in naming a mode's motion, so it may also stretch others.", "The lines are at their harmonic, transverse frequencies. Stability away from Γ wasn't calculated. Intensities are areas, averaged over directions and for a mole of the formula as it's written. A relative one has the largest as 100, and is null where symmetry forbids the line. Only the main shares of the kinetic energy are given.", "The remaining notes are on the crystal's structure and ground state.", "The gap in r²SCAN is typically 20 to 30% too narrow, by our tests."], "caution": "The crystal's structure or ground state is in some doubt; see the notes after the results.", "structure": {"cell": {"a": 8.533}, "sites": [["Na", "4a", 0.0814, 0.0814, 0.0814], ["Na", "4a", 0.3115, 0.3115, 0.3115], ["Na", "4a", 0.8183, 0.8183, 0.8183], ["As", "4a", 0.5278, 0.5278, 0.5278], ["S", "12b", 0.0016, 0.2245, 0.3948]], "relaxed_in": "r²SCAN", "starting_structure": "a measured one from the Crystallography Open Database"}, "values": {"infrared_active_lines": 20, "strongest_line_cm-1": 343, "its_intensity_km_per_mol": 407, "total_intensity_km_per_mol": 1618, "highest_polar_longitudinal_frequency_cm-1": 377, "lines": [{"frequency_cm-1": 68, "symmetry": "E", "relative_intensity": null, "raman_active": true, "kinetic_energy": "As 47%, S 33%, Na 20%", "motion": "shifts AsS₃ groups"}, {"frequency_cm-1": 72, "symmetry": "T", "relative_intensity": 0, "raman_active": true, "kinetic_energy": "As 46%, S 40%", "motion": "shifts AsS₃ groups"}, {"frequency_cm-1": 78, "symmetry": "T", "relative_intensity": 4, "raman_active": true, "kinetic_energy": "As 47%, S 39%"}, {"frequency_cm-1": 80, "symmetry": "A", "relative_intensity": null, "raman_active": true, "kinetic_energy": "Na 42%, S 37%, As 21%"}, {"frequency_cm-1": 86, "symmetry": "E", "relative_intensity": null, "raman_active": true, "kinetic_energy": "Na 56%, S 41%"}, {"frequency_cm-1": 86, "symmetry": "T", "relative_intensity": 2, "raman_active": true, "kinetic_energy": "Na 52%, S 34%"}, {"frequency_cm-1": 97, "symmetry": "A", "relative_intensity": null, "raman_active": true, "kinetic_energy": "Na 39%, S 35%, As 25%"}, {"frequency_cm-1": 99, "symmetry": "T", "relative_intensity": 7, "raman_active": true, "kinetic_energy": "Na 62%, S 35%"}, {"frequency_cm-1": 100, "symmetry": "T", "relative_intensity": 0, "raman_active": true, "kinetic_energy": "Na 91%"}, {"frequency_cm-1": 104, "symmetry": "E", "relative_intensity": null, "raman_active": true, "kinetic_energy": "Na 76%"}, {"frequency_cm-1": 107, "symmetry": "A", "relative_intensity": null, "raman_active": true, "kinetic_energy": "Na 81%"}, {"frequency_cm-1": 108, "symmetry": "T", "relative_intensity": 24, "raman_active": true, "kinetic_energy": "Na 73%, S 16%"}, {"frequency_cm-1": 114, "symmetry": "T", "relative_intensity": 49, "raman_active": true, "kinetic_energy": "Na 66%, S 32%"}, {"frequency_cm-1": 130, "symmetry": "T", "relative_intensity": 9, "raman_active": true, "kinetic_energy": "S 51%, Na 31%, As 18%"}, {"frequency_cm-1": 139, "symmetry": "E", "relative_intensity": null, "raman_active": true, "kinetic_energy": "S 68%, Na 28%"}, {"frequency_cm-1": 143, "symmetry": "T", "relative_intensity": 4, "raman_active": true, "kinetic_energy": "Na 63%, S 34%"}, {"frequency_cm-1": 146, "symmetry": "T", "relative_intensity": 0, "raman_active": true, "kinetic_energy": "S 51%, Na 38%"}, {"frequency_cm-1": 163, "symmetry": "T", "relative_intensity": 11, "raman_active": true, "kinetic_energy": "Na 59%, S 39%"}, {"frequency_cm-1": 171, "symmetry": "A", "relative_intensity": null, "raman_active": true, "kinetic_energy": "Na 73%, S 26%"}, {"frequency_cm-1": 171, "symmetry": "T", "relative_intensity": 9, "raman_active": true, "kinetic_energy": "Na 76%, S 22%"}, {"frequency_cm-1": 183, "symmetry": "T", "relative_intensity": 19, "raman_active": true, "kinetic_energy": "Na 88%"}, {"frequency_cm-1": 185, "symmetry": "A", "relative_intensity": null, "raman_active": true, "kinetic_energy": "Na 53%, S 36%"}, {"frequency_cm-1": 188, "symmetry": "E", "relative_intensity": null, "raman_active": true, "kinetic_energy": "Na 94%"}, {"frequency_cm-1": 198, "symmetry": "T", "relative_intensity": 4, "raman_active": true, "kinetic_energy": "Na 79%, S 20%"}, {"frequency_cm-1": 214, "symmetry": "E", "relative_intensity": null, "raman_active": true, "kinetic_energy": "S 75%, Na 23%", "motion": "bends AsS₃ groups"}, {"frequency_cm-1": 219, "symmetry": "T", "relative_intensity": 80, "raman_active": true, "kinetic_energy": "S 69%, Na 27%", "motion": "bends AsS₃ groups"}, {"frequency_cm-1": 225, "symmetry": "T", "relative_intensity": 0, "raman_active": true, "kinetic_energy": "S 84%", "motion": "bends AsS₃ groups"}, {"frequency_cm-1": 233, "symmetry": "A", "relative_intensity": null, "raman_active": true, "kinetic_energy": "S 76%", "motion": "bends AsS₃ groups"}, {"frequency_cm-1": 236, "symmetry": "T", "relative_intensity": 3, "raman_active": true, "kinetic_energy": "S 67%, Na 18%", "motion": "bends AsS₃ groups"}, {"frequency_cm-1": 330, "symmetry": "E", "relative_intensity": null, "raman_active": true, "kinetic_energy": "S 63%, As 34%", "motion": "stretches As–S antisymmetrically"}, {"frequency_cm-1": 337, "symmetry": "T", "relative_intensity": 68, "raman_active": true, "kinetic_energy": "S 66%, As 32%", "motion": "stretches As–S antisymmetrically"}, {"frequency_cm-1": 343, "symmetry": "T", "relative_intensity": 100, "raman_active": true, "kinetic_energy": "S 67%, As 30%", "motion": "stretches As–S antisymmetrically"}, {"frequency_cm-1": 364, "symmetry": "A", "relative_intensity": null, "raman_active": true, "kinetic_energy": "S 78%, As 22%", "motion": "stretches As–S symmetrically"}, {"frequency_cm-1": 374, "symmetry": "T", "relative_intensity": 2, "raman_active": true, "kinetic_energy": "S 77%, As 22%", "motion": "stretches As–S symmetrically"}]}, "ground_state": {"method": "r²SCAN", "program": "dft", "energy_above_hull_meV_per_atom": 0, "magnetic_order": "none"}, "notes_on_the_results": {"notes": ["The Born charges, as means over directions and each element's atoms, are 1.14 for Na, 1.76 for As and −1.72 for S. A line's dipole needn't follow from the mean Born charges, since their principal values run from 0.63 to 1.43 for Na, from 0.90 to 2.19 for As and from −2.73 to −1.20 for S. A flat surface's strongest phonon polariton, at which the permittivity is −1, lies at 365 cm⁻¹.", "The remaining notes are on the crystal's structure and ground state.", "Learned potentials relaxed some other structures of this formula and put them higher, and DFT didn't calculate them, so one may still be lower."]}, "run_times": {"this_property": ["r²SCAN DFPT Γ-point phonons, permittivity and Born charges with their ground state (28 atoms, 32 k-points, further k-points of its own for the field's response): 88 s on 16 vCPUs (AMD EPYC)."]}}